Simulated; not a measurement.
{"formula": "MgGeO3", "space_group": "R-3", "property": "effective masses", "method": {"name": "r²SCAN without spin–orbit coupling or phonons, as the bare bands' conductivity masses, averaged over each edge's carriers at 300 K", "program": "The DFT code and BoltzTraP2 26.3.1"}, "notes": ["A carrier's mass is the harmonic mean over directions.", "The distance to the next band is the least at one k-point, among the states within 0.1 eV of the edge.", "Coordinates of k are in the reciprocal axes of the conventional cell.", "The remaining notes are on the crystal's structure and ground state.", "The measured crystal that matches it was made under high pressure, and may be only metastable at normal pressure.", "A real form can lie above another if it is made at high pressure or temperature. DFT can also misrank two forms, as r²SCAN puts rutile above anatase, and hcp Co above bcc.", "The gap in r²SCAN is typically 20 to 30% too narrow, by our tests."], "caution": "Some of these results are doubtful; see the notes after them.", "values": {"electron_mass_mₑ": 0.37, "electron_masses_by_direction_mₑ": {"in the ab plane": 0.35, "along c": 0.4}, "electron_density_of_states_mass_mₑ": 0.36, "effective_density_of_conduction_states_at_300_K_per_cm3": 5.4e+18, "conduction_bottom_at": "Γ", "distance_to_the_next_conduction_band_eV": 2.9, "hole_mass_mₑ": 3.4, "hole_masses_by_direction_mₑ": {"in the ab plane": 2.9, "along c": 4.9}, "hole_density_of_states_mass_mₑ": 11, "effective_density_of_valence_states_at_300_K_per_cm3": 9e+20, "valence_top_at": "near k = (0.15, 0.14, 0.02)", "distance_to_the_next_valence_band_eV": 0.01}, "structure": {"cell": {"a": 4.943, "c": 13.749}, "sites": [["Mg", "6c", 0, 0, 0.1415], ["Ge", "6c", 0, 0, 0.3463], ["O", "18f", 0.0175, 0.3759, 0.9227]], "relaxed_in": "r²SCAN", "starting_structure": "a measured one from the Crystallography Open Database"}, "ground_state": {"method": "r²SCAN", "program": "dft", "energy_above_hull_meV_per_atom": 9, "magnetic_order": "none"}, "notes_on_the_results": {"notes": ["The remaining notes are on the crystal's structure and ground state.", "The crystal lies 9 meV per atom above another structure of this formula, a measured one (COD 9000963) in space group C2/c."], "on_the_method": {"known_error": "We have no test on bands as narrow as its holes', whose masses depend strongly on the functional, and whose real carriers often hop as small polarons, while in our tests the electrons' masses of 12 semiconductors were 8% off HSE06's."}}, "run_times": {"this_property": ["r²SCAN single point with band energies, 2 runs (10 atoms, 100 k-points): 3 s (bands at 1 k-point) and 9 s (bands at 114 k-points) on 4 vCPUs (Intel Xeon).", "r²SCAN single point with band energies, 4 runs (10 atoms, 100 k-points): from 4 s (bands at 262 k-points) to 9 s (bands at 320 k-points) on 16 vCPUs (AMD EPYC), summing to 22 s.", "BoltzTraP2, band interpolation and Boltzmann transport (10 atoms, 6 bands, 639 irreducible k-points): 11 s on 4 vCPUs (AMD EPYC).", "Together these used 7.4 vCPU-minutes."]}}